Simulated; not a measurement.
{"material": "amorphous Ge₄₀Ga₂₆Se₃₄", "nominal_atomic_percent": {"Ga": 26.0, "Ge": 40.0, "Se": 34.0}, "how_its_cells_were_made": "A learned potential (a NEP) cooled 6 melts of about 100 atoms (starting temperature 1200 K) at 0.7 K/ps, under 0.3 GPa, and another, PET-MAD, annealed them. VASP, in r²SCAN+rVV10 without spin, then relaxed each glass's atoms and volume at 0 K. The melts were cooled under a load, which was chosen to bring six trial glasses near their measured densities. So fast a quench leaves more disorder than a real glass has, and the composition may really crystallise or unmix.", "cell": "Number 6 of 6. One cell's values scatter about the glass's.", "atoms_in_the_cell": {"Ga": 26, "Ge": 40, "Se": 34}, "structure": {"method": "A learned potential's quench, last relaxed in r²SCAN+rVV10 by our DFT code.", "cubic_cell_side_angstrom": 13.526, "positions_angstrom": {"Ga": [[12.35, 10.48, 7.88], [8.59, 5.27, 0.04], [7.14, 1.46, 10.82], [4.82, 9.7, 9.22], [6.55, 8.16, 12.82], [10.26, 4.0, 10.52], [1.33, 0.01, 12.39], [3.87, 12.79, 2.47], [1.29, 11.76, 5.13], [6.43, 11.52, 12.81], [3.76, 2.42, 9.46], [1.39, 1.94, 2.49], [11.46, 11.56, 11.26], [10.41, 11.29, 3.73], [0.37, 9.14, 10.78], [6.35, 5.35, 10.09], [4.01, 1.16, 5.68], [3.0, 7.36, 8.4], [12.98, 5.91, 12.7], [5.03, 4.81, 6.6], [7.14, 0.63, 7.76], [2.81, 5.57, 2.91], [0.2, 2.7, 10.56], [12.03, 2.56, 7.41], [5.55, 9.4, 2.45], [8.11, 11.99, 8.33]], "Ge": [[10.17, 1.76, 6.16], [5.5, 6.67, 8.17], [8.32, 4.35, 3.84], [10.16, 11.21, 7.39], [8.11, 13.1, 12.02], [12.05, 5.81, 10.35], [6.98, 8.16, 4.17], [7.1, 4.19, 1.7], [4.48, 10.6, 5.65], [2.14, 7.91, 2.66], [0.25, 9.76, 6.06], [6.89, 3.49, 5.7], [9.48, 0.88, 0.31], [12.4, 5.0, 3.71], [4.22, 4.34, 10.94], [1.22, 7.55, 6.62], [3.99, 3.26, 13.12], [12.94, 13.31, 5.31], [2.96, 8.22, 4.96], [10.54, 12.88, 5.57], [8.02, 3.59, 9.74], [9.34, 9.05, 6.51], [12.15, 9.53, 4.15], [8.3, 2.7, 7.5], [3.6, 9.01, 1.02], [10.83, 7.72, 5.12], [10.55, 3.27, 4.18], [6.26, 10.42, 7.41], [13.41, 10.35, 0.59], [8.98, 6.72, 3.79], [6.96, 8.17, 6.73], [5.75, 1.57, 13.0], [12.98, 0.57, 2.99], [4.65, 4.75, 1.43], [12.67, 6.24, 5.81], [1.92, 2.09, 0.14], [13.35, 8.5, 2.27], [12.23, 6.39, 1.55], [12.34, 12.44, 1.26], [2.44, 5.95, 10.37]], "Se": [[5.27, 0.53, 9.41], [0.47, 1.53, 6.53], [10.21, 3.68, 12.92], [0.02, 3.37, 12.87], [11.89, 9.45, 12.44], [12.19, 0.0, 12.6], [0.55, 4.75, 9.33], [13.33, 11.52, 9.77], [7.17, 1.74, 1.47], [4.68, 6.87, 0.15], [1.76, 11.12, 12.78], [9.81, 7.03, 1.44], [6.4, 1.04, 5.32], [4.53, 13.0, 0.07], [1.9, 11.51, 2.79], [5.1, 9.72, 11.63], [3.31, 3.09, 7.07], [2.43, 9.65, 9.1], [1.54, 7.31, 12.19], [8.33, 10.23, 4.63], [11.26, 2.09, 2.23], [11.55, 1.99, 9.78], [12.46, 7.9, 9.18], [9.1, 11.3, 10.72], [7.96, 6.68, 11.61], [5.62, 11.64, 3.65], [1.14, 3.98, 3.81], [10.01, 11.89, 1.41], [3.14, 12.55, 6.54], [7.45, 9.81, 0.81], [3.67, 1.56, 3.29], [4.5, 6.26, 4.63], [1.75, 0.95, 10.04], [11.33, 4.89, 7.25]]}}, "density": {"method": "The volume that VASP's r²SCAN+rVV10 gave after the learned potential's quench.", "known_error": "It was about 4% under the measured density in 32 chalcogenide glasses and films.", "g_per_cm3": 4.97}, "thermal_conductivity": {"method": "Calculated by the harmonic theory of Allen and Feldman, in r²SCAN+rVV10 without spin, by our plane-wave PAW DFT code. That relaxed the cell's atoms again at its volume, to 0.003 eV/Å, and found its force constants by perturbation theory, at 420 eV and Γ. They were interpolated to 4×4×4 wavevectors. The long-ranged forces of the Born charges are left out in this cell, where the filled and empty levels at that k-point, which may be a defect's, lie within 0.5 eV, and the levels there are smeared by 0.05 eV. A mode's diffusivity sums its couplings to the others by the heat flux, and we gave that sum's delta function a Gaussian's standard deviation of 0.51 meV, which is four spacings of the lower half of the modes. The modes have Bose–Einstein statistics, and the structure is frozen at every temperature. Anharmonicity, the long free paths of sound waves, any electrons' heat and a film's interfaces are left out.", "known_error": "It usually reads low, and it failed its check on changes. For about 35 chalcogenide glasses and films at room temperature, it gave a median of about 0.75 of the measured value, and 0.6 to 1.15 for eight in ten. Most bulk selenides read about 0.7, as did Ge₂Sb₂Te₅, the best-measured film, while one laboratory's films and two Te-rich glasses mostly read high. It followed the changes among bulk Ge–Ga–Se glasses, but among like tellurides it did worse than assuming none. Other temperatures are unchecked, and many such glasses soften or crystallise below 600 K.", "at_300_k_w_per_m_k": 0.295, "along_x_y_and_z_at_300_k_w_per_m_k": [0.305, 0.295, 0.284], "by_temperature_w_per_m_k": {"100 K": 0.247, "150 K": 0.274, "200 K": 0.285, "250 K": 0.291, "300 K": 0.295, "400 K": 0.298, "500 K": 0.3, "600 K": 0.301}}, "run_times": ["r²SCAN+rVV10 relaxation, perturbation theory and Allen–Feldman sums in our DFT code (100 atoms): 3,004 s on 16 vCPUs (AMD EPYC)."]}